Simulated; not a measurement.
{"formula": "TiSe2", "space_group": "P-3m1", "property": "the elastic constants, and the bulk, shear and Young's moduli", "method": {"name": "small strains, starting from the crystal as relaxed in AM05", "program": "VASP 6.6.1", "run_in": "AM05", "as_run": ["VASP strained the relaxed crystal, in AM05."], "by_quantity": ["bulk modulus: AM05, Hill's mean"], "in_general": "The cell is strained slightly along each independent direction, its atoms are relaxed, and the elastic constants are read from the stresses, in the ground state's own method and magnetic order. The moduli are Hill's means for a dense polycrystal at 0 K. They say how a perfect crystal gives at first, and nothing of when it yields or breaks. Our DFT code, VASP or ABINIT gives the forces and stresses, and our own scripts fit the constants to them. Outside our DFT code they also relax the atoms, and they correct VASP's stress for its cutoff."}, "notes": ["VASP strained the relaxed crystal, in AM05."], "caution": "Some of these results are doubtful; see the notes after them.", "values": {"bulk_modulus_in_GPa": 19, "shear_modulus_in_GPa": 16, "Young's_modulus_in_GPa": 38}, "structure": {"cell": {"a": 3.47, "c": 6.338}, "sites": [["Ti", "1a", 0, 0, 0], ["Se", "2d", "1/3", "2/3", 0.2445]], "relaxed_in": "AM05", "starting_structure": "a measured one from the Crystallography Open Database"}, "notes_on_the_results": {"notes": ["Elastic constants in GPa (atoms relaxed under strains of about 2%, x along a and y in the plane of a and b): C₁₁ = 102, C₁₂ = 20.8, C₁₃ = 2.4, C₃₃ = 9.1, C₄₄ = 6.4, C₁₄ = −1.6.", "A polycrystal, by Hill's mean: bulk modulus 18.9 GPa, shear modulus 16.4 GPa, Young's modulus 38.2 GPa, Poisson's ratio 0.16. The crystal is so anisotropic that the mean is only a rough guide, since Reuss's and Voigt's bounds put the bulk modulus between 8.4 and 29.4 GPa and the shear modulus between 9.5 and 23.3 GPa."]}, "run_times": {"this_calculation": ["The learned potential PET-OMat, finite-difference Hessian to precondition DFT's relaxation, 4 runs (3 atoms): 11 s each on 4 vCPUs (AMD EPYC), summing to 44 s.", "VASP, AM05 relaxation in a fixed cell for the elastic constants, 4 runs (3 atoms, 5,292 k-points, 3 steps): 6.0 to 8.3 min each on 16 vCPUs, summing to 28 min.", "Together these used 7.4 vCPU-hours."]}}